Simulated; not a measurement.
{"formula": "Cu2BeGeSe4", "space_group": "I-42m", "property": "Bader charges", "method": {"name": "r²SCAN, with Bader's analysis of the density", "program": "our DFT code", "known_error": "In our tests on over 100 crystals, our DFT code's and VASP's mean charges of an element differed by 0.01 e in the median, and by about 0.3 e at most, in perchlorates, where our DFT code's match a calculation with all the electrons."}, "notes": ["A Bader charge is not an oxidation state: in a salt it's usually smaller, and in an alloy it also counts how the atoms share the space.", "Our own script averages the atoms' charges, and gives any maximum of the density on a bond between two like atoms of a non-metal or metalloid to those atoms.", "Electrons between the atoms, as in an electride, count as an atom's unless the density has a maximum there.", "The remaining notes are on the crystal's structure and ground state.", "r²SCAN puts Cu's and Ag's filled d levels too high, so such a compound's gap is typically 0.6 to 1.1 eV too narrow, and can close."], "structure": {"cell": {"a": 5.382, "c": 11.213}, "sites": [["Cu", "4d", 0, 0.5, 0.25], ["Be", "2a", 0, 0, 0], ["Ge", "2b", 0, 0, 0.5], ["Se", "8i", 0.238, 0.238, 0.1225]], "relaxed_in": "r²SCAN", "starting_structure": "a calculated one, made by putting other elements into a structure from the Materials Project or the Crystallography Open Database and relaxing it with the learned potential PET-OMat"}, "values": {"mean_charges_e": {"Cu": 0.42, "Be": 1.63, "Ge": 0.97, "Se": -0.86}, "mean_basin_volumes_Å3": {"Cu": 14.7, "Be": 2.5, "Ge": 16.5, "Se": 28.5}}, "ground_state": {"method": "r²SCAN", "program": "our DFT code", "energy_above_hull_meV_per_atom": 36, "magnetic_order": "none"}, "repeats": [{"of": "Bader's analysis", "report": ["The program critic2 divided VASP's r²SCAN density of our DFT code's structure among the atoms by Bader's method.", "Bader charges, in e, as each element's mean: Cu +0.41, Be +1.60, Ge +0.96 and Se −0.84."]}], "run_times": {"this_property": ["Our DFT code, r²SCAN single point with Bader charges (8 atoms, 600 k-points): 16 s on 4 vCPUs (AMD EPYC)."]}}